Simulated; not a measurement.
{"formula": "Fe7Co", "space_group": "I4/mmm", "property": "vacancy", "of": {"defect": "Fe vacancy", "site": ["Fe", "2a", 0, 0, 0], "charge": 0}, "method": {"name": "r²SCAN supercell, relaxed in a fixed cell", "program": "dft", "known_error": "In 25 pure metals the vacancy's energy was 0.3 eV from the measured one on average and up to 1.1 eV off; no alloy or metallic compound was checked, and of magnetic compounds only two oxides, whose O vacancies were 0.3 and 0.9 eV too high."}, "notes": ["It is in a ferromagnetic supercell of 72 atoms that repeats every 10.3 Å.", "An element's sites are numbered in the order in which the structure lists them.", "The remaining notes are on the crystal's structure and ground state.", "r²SCAN puts the magnetic metals Cr, Fe and Co too low in energy beside many of their compounds, so one that has been made can seem unstable, most of all where that element is among its competing phases.", "r²SCAN can give a metal moments that are too large, or that the real one lacks, and can choose the wrong order."], "caution": "Some of these results are doubtful; see the notes after them.", "values": {"formation_energy_with_its_atom_put_in_its_element_eV": 1.63, "the_same_with_no_atom_moved_eV": 2.16, "element_as": "ferromagnetic bcc Fe (space group Im-3m)", "change_of_net_moment_muB": -1.4}, "structure": {"cell": {"a": 4.028, "c": 11.426}, "sites": [["Fe", "2a", 0, 0, 0], ["Fe", "4e", 0, 0, 0.248], ["Fe", "8g", 0, 0.5, 0.123], ["Co", "2b", 0, 0, 0.5]], "relaxed_in": "r²SCAN", "starting_structure": "a calculated one from the Alexandria database"}, "ground_state": {"method": "r²SCAN", "program": "dft", "energy_above_hull_meV_per_atom": 5, "magnetic_order": "ferromagnetic"}, "notes_on_the_results": {"notes": ["Of the sites that DFT relaxed, the cheapest is Fe1.", "Relaxing moves the nearest atoms: 10 Fe by between 0.11 Å inwards and 0.05 Å outwards; 4 Co by 0.04 Å outwards.", "A learned potential (PET-OMat) gave DFT its first guesses, and found no other low minimum by pushing the atoms around this vacancy. Also relaxed: Fe2, 0.57 eV higher (its largest move is Fe's 0.12 Å); Fe3, 0.64 eV higher (its largest move is Fe's 0.15 Å). That comparison is only on the relaxation's coarser k-points.", "The crystal lies above a mixture that has elemental Fe, so Fe's chemical potential in it may be above the element's, which would raise the energy by as much."]}, "run_times": {"this_property": ["The learned potential PET-OMat, relaxations of a supercell with a vacancy (71 atoms, 3 defect positions): 43 s on 16 vCPUs (AMD EPYC).", "r²SCAN relaxation in a fixed cell, 4 runs (3×3×3 k-mesh, spin-polarised, 4 steps): from 49 s to 2.1 min (both of those: 71 atoms) on 16 vCPUs (AMD EPYC), summing to 5.3 min.", "r²SCAN single point, 5 runs (spin-polarised): from 15 s (8 atoms, 1,728 k-points) to 3.0 min (71 atoms, 192 k-points) on 16 vCPUs (AMD EPYC), summing to 6.7 min.", "r²SCAN single point (8 atoms, 243 k-points, spin-polarised): 11 s on 4 vCPUs (AMD EPYC).", "Together these used 3.4 vCPU-hours.", "Its runs, timed or not, include those on the perfect crystal, but not any shared ones behind its element's energy."]}}